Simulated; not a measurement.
{"formula": "Rh2SnGe", "space_group": "P2_1/c", "property": "electric field gradients and quadrupole couplings", "method": {"name": "r²SCAN", "program": "dft", "known_error": "In our tests on 74 crystals, 83 quadrupole couplings of various elements lay typically 10% from the measured ones, and within 25% four times in five, though small ones can be far off."}, "notes": ["The gradients are for atoms at rest. Vzz is the tensor's principal value of largest size. A coupling is the size of eQVzz/h, for the isotope's tabulated quadrupole moment Q (Stone, IAEA, INDC(NDS)-0833, 2021). A site's number counts its element's sites in the structure's order.", "Spin–orbit coupling is left out, which can move the gradients at and beside Sn. In our tests it moved some heavy elements' by next to nothing, and Bi's in Bi₂Se₃ by over half."], "caution": "Some of these results are doubtful; see the notes after them.", "values": {"sites": {"Rh1": {"Vzz_1e21_V_per_m2": 4.68, "asymmetry": 0.85}, "Rh2": {"Vzz_1e21_V_per_m2": -5.67, "asymmetry": 0.6}, "Sn": {"Vzz_1e21_V_per_m2": 9.74, "asymmetry": 0.94}, "Ge": {"Vzz_1e21_V_per_m2": -6.62, "asymmetry": 0.8, "Vzz_axis": "at 39° to its shortest bond (to Rh)", "isotope": "73Ge", "quadrupole_coupling_size_MHz": 31.4, "highest_NQR_line_MHz": 4.95}}}, "structure": {"cell": {"a": 7.241, "b": 6.483, "c": 5.731, "beta": 89.92}, "sites": [["Rh", "4e", 0.0965, 0.2105, 0.4935], ["Rh", "4e", 0.3337, 0.7172, 0.0088], ["Sn", "4e", 0.3808, 0.0982, 0.2119], ["Ge", "4e", 0.1191, 0.556, 0.2997]], "relaxed_in": "r²SCAN", "starting_structure": "a calculated one from the Alexandria database"}, "ground_state": {"method": "r²SCAN", "program": "dft", "energy_above_hull_meV_per_atom": 0, "magnetic_order": "none"}, "notes_on_the_results": {"notes": ["By Löwdin's projections, Ge's p orbital along the axis of Vzz holds 0.96 electrons, and the two across it 0.86 each on average. These counts move charge from anions to cations, so they compare only between sites with like neighbours, and to about 0.03 electron. In our tests an imbalance of under 0.2 electron followed the gradient poorly.", "At Rh1, Rh2 and Sn, a coarser mesh of k-points may change the gradient by up to a quarter, or by 0.04 × 10²¹ V/m² where it is small.", "Where the asymmetry is near 1, Vzz's sign and axis say little."]}, "run_times": {"this_property": ["r²SCAN single point with electric field gradients, 2 runs (16 atoms): 20 s (336 k-points) and 23 s (672 k-points) on 16 vCPUs (AMD EPYC).", "r²SCAN single point (16 atoms, 336 k-points): 30 s on 16 vCPUs (AMD EPYC).", "Together these used 19 vCPU-minutes."]}}